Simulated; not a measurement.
{"formula": "Zr5RuSb3", "space_group": "P6_3/mcm", "property": "phonon spectrum", "method": {"name": "harmonic phonons by finite displacements in r²SCAN", "program": "Our DFT code for the forces and phonopy 4.13 for the interpolation, with our own scripts for the force constants and sums", "known_error": "In our tests of r²SCAN, 11 of 136 crystals with a measured structure had an imaginary mode, and in 7 crystals whose lowest mode was at 20i to 73i cm⁻¹, VASP's lay within 9 cm⁻¹ of it."}, "notes": ["The force constants are from frozen waves at 4 distinct wavevectors, on a superlattice that is at least 11 Å across.", "The electrons are smeared by 0.15 eV, which weakens any anomaly that comes from the Fermi surface.", "The zone's boundary is listed only where a wave doubles the cell.", "In a metal an imaginary mode can depend on the functional: in our test on a compound without moments, one of about 70i cm⁻¹ in r²SCAN was a real 75 in PBEsol.", "The k-points can move a metal's low modes far: in our tests a denser mesh raised one by half in one metal, and made a large imaginary one real in another.", "The dispersion's lines are in the reciprocal axes of the conventional cell, and run from Γ up to the wave that doubles the primitive cell. A point with * is interpolated, which is least sure for the lowest branches, and can make a real mode imaginary.", "A negative frequency is an imaginary one.", "The values leave out spin–orbit coupling."], "caution": "Some of these results are doubtful; see the notes after them.", "values": {"has_imaginary_modes": true, "most_imaginary_frequency_cm-1": -61, "most_imaginary_at": "L", "highest_frequency_cm-1": 252, "optical_frequencies_at_gamma_cm-1": [-38, -38, 41, 48, 48, 66, 88, 88, 92, 94, 94, 107, 107, 108, 108, 110, 113, 118, 118, 122, 123, 128, 135, 135, 137, 137, 140, 149, 149, 159, 159, 160, 163, 164, 164, 167, 167, 167, 167, 182, 182, 183, 183, 183, 183, 204, 204, 204, 226, 248, 251], "frequencies_at_zone_boundary_cm-1": {"L": [-61, -61, -28, -28, 77, 77, 85, 85, 95, 95, 96, 96, 98, 98, 104, 104, 104, 104, 106, 106, 116, 116, 125, 125, 130, 130, 135, 135, 136, 136, 142, 142, 154, 154, 157, 157, 172, 172, 174, 174, 177, 177, 184, 184, 187, 187, 191, 191, 199, 199, 201, 201, 203, 203], "M": [-35, -31, 33, 38, 41, 46, 51, 75, 76, 82, 87, 92, 93, 94, 95, 103, 104, 105, 118, 118, 121, 122, 123, 124, 126, 132, 132, 133, 138, 143, 149, 150, 153, 156, 159, 160, 160, 163, 164, 165, 168, 170, 171, 175, 182, 185, 186, 189, 199, 200, 204, 229, 249, 252], "A": [12, 12, 12, 12, 69, 69, 69, 69, 85, 85, 98, 98, 98, 98, 98, 98, 102, 102, 104, 104, 104, 104, 118, 118, 118, 118, 123, 123, 153, 153, 153, 153, 163, 163, 163, 163, 177, 177, 177, 177, 179, 179, 179, 179, 185, 185, 185, 185, 192, 192, 204, 204, 209, 209]}, "dispersion_cm-1": {"(ζ, 0, 0)": {"ζ = 0": [-38, -38, 0, 0, 0, 41, 48, 48, 66, 88, 88, 92, 94, 94, 107, 107, 108, 108, 110, 113, 118, 118, 122, 123, 128, 135, 135, 137, 137, 140, 149, 149, 159, 159, 160, 163, 164, 164, 167, 167, 167, 167, 182, 182, 183, 183, 183, 183, 204, 204, 204, 226, 248, 251], "ζ = 1/4*": [-37, -34, 22, 22, 42, 45, 54, 58, 61, 84, 87, 91, 94, 98, 100, 104, 105, 111, 114, 116, 118, 120, 122, 125, 126, 129, 136, 138, 139, 142, 145, 150, 157, 157, 160, 161, 163, 163, 165, 166, 168, 168, 174, 179, 181, 182, 187, 188, 201, 202, 205, 228, 249, 252], "ζ = 1/2": [-35, -31, 33, 38, 41, 46, 51, 75, 76, 82, 87, 92, 93, 94, 95, 103, 104, 105, 118, 118, 121, 122, 123, 124, 126, 132, 132, 133, 138, 143, 149, 150, 153, 156, 159, 160, 160, 163, 164, 165, 168, 170, 171, 175, 182, 185, 186, 189, 199, 200, 204, 229, 249, 252]}, "(ζ, ζ, 0)": {"ζ = 0": [-38, -38, 0, 0, 0, 41, 48, 48, 66, 88, 88, 92, 94, 94, 107, 107, 108, 108, 110, 113, 118, 118, 122, 123, 128, 135, 135, 137, 137, 140, 149, 149, 159, 159, 160, 163, 164, 164, 167, 167, 167, 167, 182, 182, 183, 183, 183, 183, 204, 204, 204, 226, 248, 251], "ζ = 1/3*": [-32, -32, 40, 40, 51, 53, 62, 67, 67, 78, 78, 81, 99, 100, 100, 109, 109, 110, 110, 111, 120, 120, 126, 126, 126, 133, 136, 136, 138, 139, 144, 148, 148, 154, 160, 160, 161, 161, 162, 168, 172, 172, 173, 173, 182, 186, 186, 190, 197, 202, 202, 229, 251, 251], "ζ = 1/2": [-35, -31, 33, 38, 41, 46, 51, 75, 76, 82, 87, 92, 93, 94, 95, 103, 104, 105, 118, 118, 121, 122, 123, 124, 126, 132, 132, 133, 138, 143, 149, 150, 153, 156, 159, 160, 160, 163, 164, 165, 168, 170, 171, 175, 182, 185, 186, 189, 199, 200, 204, 229, 249, 252]}, "(0, 0, ζ)": {"ζ = 0": [-38, -38, 0, 0, 0, 41, 48, 48, 66, 88, 88, 92, 94, 94, 107, 107, 108, 108, 110, 113, 118, 118, 122, 123, 128, 135, 135, 137, 137, 140, 149, 149, 159, 159, 160, 163, 164, 164, 167, 167, 167, 167, 182, 182, 183, 183, 183, 183, 204, 204, 204, 226, 248, 251], "ζ = 1/8*": [-38, -38, 17, 17, 36, 46, 48, 48, 75, 89, 89, 92, 93, 93, 106, 106, 107, 107, 107, 118, 118, 119, 121, 122, 130, 130, 130, 134, 134, 142, 147, 151, 158, 158, 160, 165, 167, 167, 167, 167, 169, 169, 180, 180, 182, 182, 183, 183, 203, 203, 203, 225, 244, 248], "ζ = 1/4*": [-38, -38, 34, 34, 47, 47, 58, 68, 89, 90, 90, 93, 93, 93, 103, 103, 104, 104, 104, 112, 117, 118, 118, 119, 119, 127, 127, 135, 139, 142, 149, 154, 158, 158, 159, 167, 167, 171, 172, 172, 174, 174, 178, 178, 181, 181, 183, 183, 198, 198, 203, 221, 233, 238], "ζ = 1/2": [12, 12, 12, 12, 69, 69, 69, 69, 85, 85, 98, 98, 98, 98, 98, 98, 102, 102, 104, 104, 104, 104, 118, 118, 118, 118, 123, 123, 153, 153, 153, 153, 163, 163, 163, 163, 177, 177, 177, 177, 179, 179, 179, 179, 185, 185, 185, 185, 192, 192, 204, 204, 209, 209]}}, "density_of_states": {"bin_width_cm-1": 20, "percent_of_modes": [0, 2, 3, 4, 12, 15, 13, 13, 15, 12, 4, 2, 2], "percent_imaginary": 4.9}, "mean_frequency_cm-1": null, "zero_point_energy_meV_per_atom": null, "vibrational_entropy_J_per_K_mol_atoms": null, "isochoric_heat_capacity_J_per_K_mol_atoms": null}, "structure": {"cell": {"a": 8.688, "c": 5.871}, "sites": [["Zr", "4d", "1/3", "2/3", 0], ["Zr", "6g", 0.2546, 0, 0.25], ["Ru", "2b", 0, 0, 0], ["Sb", "6g", 0.6057, 0, 0.25]], "relaxed_in": "r²SCAN", "starting_structure": "a calculated one from the Materials Project"}, "ground_state": {"method": "r²SCAN", "program": "our DFT code", "energy_above_hull_meV_per_atom": 82, "magnetic_order": "none"}, "notes_on_the_results": {"notes": ["The imaginary modes weren't calculated again with more k-points, although too few can make one where the bands are steep.", "There are imaginary modes at 3 of the 4 wavevectors that were calculated. The lowest calculated mode is 61i cm⁻¹ at L. It has 64% of its kinetic energy on Zr, 19% on Ru and 17% on Sb. Zr moves furthest. So the crystal, as calculated, would distort at 0 K, unless zero-point motion prevents it. Heat can make such a structure stable, which harmonic phonons can't show.", "The sums over the modes don't count as values, since they need every mode to be real. With every imaginary mode, which is 4.9% of all, taken as a real one of the same size, the sums over the zone give a mean frequency of 133 cm⁻¹, a zero-point energy of 24.8 meV per atom, and at 298 K an entropy of 39.0 and a heat capacity of 24.0 J/(K·mol of atoms)."]}, "run_times": {"this_property": ["Our DFT code, r²SCAN single point, 30 runs: from 16 s (18 atoms, 360 k-points) to 4.7 min (36 atoms, 180 k-points) on 16 vCPUs, summing to 73 min.", "phonopy, phonon spectrum and thermal properties from given force constants (18 atoms): 2 s on 4 vCPUs (Intel Xeon).", "phonopy, phonon density of states from given force constants (18 atoms): 1 s on 4 vCPUs (Intel Xeon).", "phonopy, phonon dispersion from given force constants (18 atoms): 1 s on 4 vCPUs (Intel Xeon).", "Together these used 20 vCPU-hours."]}}